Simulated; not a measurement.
{"material": "amorphous Ta₀.₇Ti₀.₃O₂.₃₅ on monolayer MoS₂", "family": "amorphous insulators on monolayer channels", "design": {"channel": "MoS2", "host": "Ta", "guest": "Ti", "share": 0.3, "nitrogen": 0}, "what": "one cell of amorphous Ta₀.₇Ti₀.₃O₂.₃₅", "formula": "Ta20Ti9O68", "method": "Quenched from the melt with the learned potential PET-MAD, which also gave the vibrations, and relaxed with its cell in r²SCAN (our DFT code). The gap with vibrations is from one snapshot, so its difference from the gap at rest is noisy. A gap is at Γ. It passes over one filled level for every 20 anions, and up to as many empty ones that are spread over fewer than ten atoms. The optical permittivity is from r²SCAN in VASP.", "check_against_measurements": {"summary": "This method failed its check, against 20 barriers for holes by photoemission on MoS₂ and WS₂ of one or more layers. A change of insulator was 1.31 eV off (root mean square), where 0.5 was allowed and predicting no change gives 1.28. The values were 1.0 eV off, and the worst, one each of TiO₂ and ZnO, 2.5 eV. Three changes of channel on silica were 0.95 eV off, against 0.57. Six conduction edges by internal photoemission were from 0.4 eV too low to 1.4 eV too high. These figures are from before hydrogen was tethered to the anions in the melt. The channel's gap, which the barrier for electrons subtracts, is unchecked, as are the density, the permittivity and the bonds.", "properties": {}}, "caveats": ["By our own rule, a cell is partly crystallised if its cations' strongest Bragg peak is over half a perfect crystal's. Glassy ones have 0.15 to 0.4 of it, and some lie between.", "The hybrid's gaps of these glasses can miss those of real films by about 2 eV either way. Silica's is 9.9 eV against a measured 8.9 (Afanas'ev and Stesmans, 2000)."], "quench_ps": 14.7, "partly_crystallised": false, "density_g_cm3": 5.874, "optical_permittivity_zz": 4.188, "gap_ev": {"r2scan": 3.594, "hse06": 4.772, "dielectric_dependent_pbe0": 5.43, "dielectric_dependent_pbe0_with_vibrations": 5.341}, "cations": {"Ta": {"anions_around": 5.45, "median_bond_angstrom": 1.942}, "Ti": {"anions_around": 5.333, "median_bond_angstrom": 1.894}}, "largest_force_left_ev_angstrom": 0.04, "structure_from_learned_potential": {"lattice_angstrom": [[11.383, 0.0, 0.0], [0.0, 11.383, 0.0], [0.0, 0.0, 11.383]], "sites_fractional": [["O", 0.3258, 0.8992, 0.9151], ["Ti", 0.0431, 0.0109, 0.7559], ["O", 0.9772, 0.7977, 0.5093], ["O", 0.5275, 0.3669, 0.7621], ["Ta", 0.8465, 0.6185, 0.2462], ["O", 0.0708, 0.1556, 0.8148], ["O", 0.5629, 0.5482, 0.4554], ["Ti", 0.1632, 0.2991, 0.5076], ["O", 0.9028, 0.9667, 0.6948], ["O", 0.1219, 0.9277, 0.3689], ["Ta", 0.4956, 0.53, 0.7999], ["O", 0.9153, 0.7326, 0.7304], ["O", 0.3722, 0.1926, 0.9524], ["O", 0.4976, 0.7715, 0.5008], ["O", 0.7101, 0.2896, 0.049], ["Ta", 0.3684, 0.0325, 0.0137], ["Ta", 0.6565, 0.9953, 0.8428], ["Ta", 0.3207, 0.3429, 0.9939], ["O", 0.1094, 0.6007, 0.6316], ["Ta", 0.7525, 0.9003, 0.1222], ["O", 0.4231, 0.2269, 0.5811], ["O", 0.7113, 0.0777, 0.0795], ["O", 0.9231, 0.2778, 0.6939], ["Ta", 0.6004, 0.2056, 0.1466], ["O", 0.3917, 0.9875, 0.5765], ["O", 0.19, 0.7014, 0.8089], ["O", 0.7851, 0.9847, 0.2702], ["O", 0.6207, 0.8966, 0.7137], ["O", 0.7582, 0.7333, 0.1742], ["O", 0.6175, 0.5686, 0.6912], ["O", 0.3506, 0.9122, 0.1413], ["O", 0.2046, 0.0606, 0.0467], ["Ta", 0.5711, 0.2551, 0.6485], ["O", 0.1596, 0.3349, 0.6645], ["O", 0.4148, 0.5238, 0.2802], ["O", 0.1853, 0.3579, 0.9057], ["O", 0.7687, 0.9452, 0.5039], ["O", 0.5171, 0.0119, 0.9202], ["O", 0.2163, 0.7952, 0.5178], ["O", 0.6896, 0.3563, 0.5735], ["Ta", 0.8527, 0.8357, 0.5988], ["Ta", 0.0319, 0.6394, 0.7901], ["Ta", 0.7042, 0.5551, 0.5465], ["O", 0.2534, 0.3715, 0.397], ["O", 0.1875, 0.1411, 0.4894], ["O", 0.9801, 0.6378, 0.9492], ["O", 0.884, 0.5024, 0.1334], ["O", 0.7686, 0.5539, 0.3702], ["Ta", 0.259, 0.6642, 0.6258], ["Ti", 0.4736, 0.9258, 0.2581], ["O", 0.3457, 0.0103, 0.3689], ["O", 0.4189, 0.4595, 0.9415], ["O", 0.4766, 0.0823, 0.1431], ["O", 0.3677, 0.7824, 0.7048], ["O", 0.1512, 0.9762, 0.648], ["O", 0.4147, 0.7663, 0.2849], ["O", 0.9226, 0.3199, 0.9448], ["Ti", 0.4461, 0.6381, 0.4019], ["Ta", 0.8706, 0.3248, 0.5532], ["O", 0.6743, 0.2051, 0.2863], ["O", 0.9911, 0.4767, 0.8041], ["O", 0.0149, 0.3355, 0.4674], ["Ta", 0.8908, 0.4898, 0.9629], ["O", 0.7497, 0.5181, 0.912], ["O", 0.4756, 0.3217, 0.1362], ["O", 0.4815, 0.6805, 0.8804], ["O", 0.9177, 0.8931, 0.098], ["Ta", 0.7287, 0.0702, 0.401], ["O", 0.7427, 0.7137, 0.5595], ["O", 0.3256, 0.5926, 0.4939], ["O", 0.6201, 0.1403, 0.7512], ["O", 0.973, 0.6985, 0.3044], ["O", 0.8033, 0.0968, 0.8674], ["O", 0.5634, 0.0078, 0.3667], ["Ti", 0.4547, 0.1196, 0.4532], ["O", 0.1376, 0.8466, 0.1317], ["Ta", 0.274, 0.7616, 0.1734], ["O", 0.9652, 0.1134, 0.0732], ["Ti", 0.0675, 0.3139, 0.7914], ["O", 0.0569, 0.923, 0.8928], ["O", 0.5897, 0.879, 0.1691], ["O", 0.3593, 0.5507, 0.717], ["O", 0.4397, 0.2375, 0.3466], ["Ti", 0.3364, 0.7471, 0.8841], ["Ta", 0.3649, 0.3705, 0.2728], ["Ti", 0.4831, 0.8617, 0.6235], ["Ta", 0.2296, 0.9802, 0.4933], ["O", 0.724, 0.8882, 0.9532], ["Ta", 0.8357, 0.1838, 0.9978], ["O", 0.2543, 0.3628, 0.1469], ["O", 0.8324, 0.1844, 0.4649], ["O", 0.8581, 0.4927, 0.5728], ["O", 0.1969, 0.6872, 0.299], ["Ta", 0.0586, 0.9691, 0.0482], ["O", 0.6097, 0.14, 0.5156], ["Ti", 0.093, 0.7755, 0.3918], ["O", 0.299, 0.6805, 0.0354]]}, "structure_after_r2scan": {"lattice_angstrom": [[10.815, 0.185, 0.052], [0.185, 11.567, 0.033], [0.052, 0.033, 11.613]], "sites_fractional": [["O", 0.3617, 0.883, 0.9372], ["Ti", 0.0003, 0.0336, 0.7507], ["O", 0.9603, 0.7932, 0.5173], ["O", 0.5353, 0.3598, 0.7573], ["Ta", 0.8388, 0.6225, 0.2409], ["O", 0.0619, 0.1649, 0.8088], ["O", 0.5395, 0.5269, 0.4708], ["Ti", 0.2097, 0.2918, 0.5285], ["O", 0.8462, 0.9644, 0.712], ["O", 0.0985, 0.9244, 0.3784], ["Ta", 0.5422, 0.5198, 0.814], ["O", 0.9117, 0.7433, 0.7358], ["O", 0.388, 0.195, 0.9582], ["O", 0.4567, 0.7401, 0.5363], ["O", 0.7183, 0.2995, 0.0572], ["Ta", 0.3971, 0.0321, 0.0122], ["Ta", 0.6838, 0.9967, 0.8173], ["Ta", 0.3293, 0.3431, 0.9966], ["O", 0.1297, 0.6182, 0.668], ["Ta", 0.7615, 0.9125, 0.1156], ["O", 0.4031, 0.2484, 0.5734], ["O", 0.7291, 0.09, 0.0813], ["O", 0.9159, 0.2994, 0.6943], ["Ta", 0.6099, 0.211, 0.153], ["O", 0.3824, 0.9745, 0.5849], ["O", 0.1776, 0.6978, 0.8757], ["O", 0.7825, 0.9852, 0.2714], ["O", 0.6253, 0.8799, 0.71], ["O", 0.779, 0.7471, 0.159], ["O", 0.6505, 0.5474, 0.6868], ["O", 0.3525, 0.9231, 0.1534], ["O", 0.2208, 0.0582, 0.0257], ["Ta", 0.5651, 0.2562, 0.6367], ["O", 0.1704, 0.3428, 0.6756], ["O", 0.4118, 0.5219, 0.2774], ["O", 0.1874, 0.3548, 0.9093], ["O", 0.7564, 0.9397, 0.5034], ["O", 0.5359, 0.0212, 0.9039], ["O", 0.2097, 0.7994, 0.5224], ["O", 0.6882, 0.3507, 0.5626], ["Ta", 0.8252, 0.8249, 0.6065], ["Ta", 0.0303, 0.65, 0.8099], ["Ta", 0.7014, 0.5418, 0.5282], ["O", 0.2545, 0.3773, 0.4014], ["O", 0.2347, 0.1384, 0.4887], ["O", 0.928, 0.6428, 0.9511], ["O", 0.8641, 0.5034, 0.1258], ["O", 0.7257, 0.5826, 0.3504], ["Ta", 0.2903, 0.6561, 0.6264], ["Ti", 0.4759, 0.9176, 0.2652], ["O", 0.3364, 0.9888, 0.3728], ["O", 0.4276, 0.4551, 0.9352], ["O", 0.4888, 0.0897, 0.1404], ["O", 0.3441, 0.7856, 0.7278], ["O", 0.0967, 0.0017, 0.6263], ["O", 0.4322, 0.7635, 0.2928], ["O", 0.9238, 0.3338, 0.9429], ["Ti", 0.432, 0.6257, 0.3991], ["Ta", 0.8835, 0.3117, 0.5427], ["O", 0.6822, 0.2074, 0.2919], ["O", 0.9854, 0.4889, 0.8163], ["O", 0.0463, 0.2979, 0.4866], ["Ta", 0.8609, 0.4941, 0.9606], ["O", 0.701, 0.5062, 0.9083], ["O", 0.4766, 0.3276, 0.1379], ["O", 0.4994, 0.6712, 0.8713], ["O", 0.9363, 0.9161, 0.1073], ["Ta", 0.7266, 0.066, 0.4028], ["O", 0.7306, 0.7015, 0.5534], ["O", 0.2972, 0.5863, 0.4788], ["O", 0.6272, 0.1325, 0.726], ["O", 0.9699, 0.6763, 0.3195], ["O", 0.8182, 0.1132, 0.8616], ["O", 0.5563, 0.009, 0.3667], ["Ti", 0.429, 0.1189, 0.4458], ["O", 0.1526, 0.8386, 0.0897], ["Ta", 0.2846, 0.7683, 0.1709], ["O", 0.9867, 0.1247, 0.0598], ["Ti", 0.0669, 0.324, 0.7951], ["O", 0.0473, 0.9364, 0.8706], ["O", 0.5924, 0.8871, 0.1575], ["O", 0.3919, 0.5556, 0.7105], ["O", 0.4247, 0.2263, 0.3331], ["Ti", 0.346, 0.7364, 0.9033], ["Ta", 0.3551, 0.3725, 0.269], ["Ti", 0.4684, 0.8512, 0.642], ["Ta", 0.214, 0.9691, 0.4967], ["O", 0.7444, 0.9083, 0.9483], ["Ta", 0.8469, 0.1928, 0.9949], ["O", 0.2449, 0.3702, 0.1447], ["O", 0.84, 0.1675, 0.4746], ["O", 0.8646, 0.4747, 0.5082], ["O", 0.1982, 0.7064, 0.2944], ["Ta", 0.0728, 0.9736, 0.0244], ["O", 0.5926, 0.1443, 0.5039], ["Ti", 0.084, 0.7721, 0.4032], ["O", 0.3389, 0.6704, 0.0571]]}, "run_times": ["r²SCAN and HSE06 on the channel in our DFT code, 2 runs (3 to 12 atoms): 8 to 30 s each on 16 vCPUs (AMD EPYC, Intel Xeon).", "melt, quench and vibrations of the glass with PET-MAD, 6 runs (97 atoms): 1,392 to 2,177 s each on 4 vCPUs (AMD EPYC).", "r²SCAN relaxation of the glass in our DFT code, 6 runs (97 atoms): 193 to 1,051 s each on 16 vCPUs (AMD EPYC, Intel Xeon).", "levels of the glass in our DFT code, once with HSE06 and twice with dielectric-dependent PBE0, 6 runs (97 atoms): 262 to 552 s each on 16 vCPUs (AMD EPYC, Intel Xeon).", "melt and quench of the film with PET-MAD, 16 runs (126 atoms): 960 to 2,723 s each on 4 vCPUs (AMD EPYC, Intel Xeon).", "relaxation of the sheet on the film with PET-MAD and D3, 16 runs (162 atoms): 347 to 624 s each on 4 vCPUs (AMD EPYC).", "r²SCAN+rVV10 relaxation of the stack in our DFT code, 16 runs (162 atoms): 69 to 230 s each on 16 vCPUs (AMD EPYC, Intel Xeon)."]}